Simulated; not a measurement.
{"material": "amorphous B₀.₈Al₀.₂O₁.₅ on monolayer WS₂", "family": "amorphous insulators on monolayer channels", "design": {"channel": "WS2", "host": "B", "guest": "Al", "share": 0.2, "nitrogen": 0}, "what": "one cell of amorphous B₀.₈Al₀.₂O₁.₅", "formula": "Al10B40O75", "method": "Quenched from the melt with the learned potential PET-MAD, which also gave the vibrations, and relaxed with its cell in r²SCAN (our DFT code). The gap with vibrations is from one snapshot, so its difference from the gap at rest is noisy. A gap is at Γ. It passes over one filled level for every 20 anions, and up to as many empty ones that are spread over fewer than ten atoms. The optical permittivity is from r²SCAN in VASP.", "check_against_measurements": {"summary": "This method failed its check, against 20 barriers for holes by photoemission on MoS₂ and WS₂ of one or more layers. A change of insulator was 1.31 eV off (root mean square), where 0.5 was allowed and predicting no change gives 1.28. The values were 1.0 eV off, and the worst, one each of TiO₂ and ZnO, 2.5 eV. Three changes of channel on silica were 0.95 eV off, against 0.57. Six conduction edges by internal photoemission were from 0.4 eV too low to 1.4 eV too high. These figures are from before hydrogen was tethered to the anions in the melt. The channel's gap, which the barrier for electrons subtracts, is unchecked, as are the density, the permittivity and the bonds.", "properties": {}}, "caveats": ["By our own rule, a cell is partly crystallised if its cations' strongest Bragg peak is over half a perfect crystal's. Glassy ones have 0.15 to 0.4 of it, and some lie between.", "The hybrid's gaps of these glasses can miss those of real films by about 2 eV either way. Silica's is 9.9 eV against a measured 8.9 (Afanas'ev and Stesmans, 2000)."], "quench_ps": 14.4, "partly_crystallised": false, "density_g_cm3": 2.048, "optical_permittivity_zz": 2.246, "gap_ev": {"r2scan": 5.845, "hse06": 7.02, "dielectric_dependent_pbe0": 9.776, "dielectric_dependent_pbe0_with_vibrations": 9.044}, "cations": {"Al": {"anions_around": 4.3, "median_bond_angstrom": 1.758}, "B": {"anions_around": 3.05, "median_bond_angstrom": 1.369}}, "largest_force_left_ev_angstrom": 0.222, "structure_from_learned_potential": {"lattice_angstrom": [[11.711, 0.0, 0.0], [0.0, 11.711, 0.0], [0.0, 0.0, 11.711]], "sites_fractional": [["O", 0.1189, 0.0244, 0.1254], ["O", 0.2849, 0.979, 0.3192], ["O", 0.3524, 0.5679, 0.1755], ["O", 0.7833, 0.0174, 0.6328], ["B", 0.9428, 0.4664, 0.4639], ["O", 0.8041, 0.2083, 0.5672], ["B", 0.2569, 0.9865, 0.9179], ["O", 0.3598, 0.7552, 0.5001], ["Al", 0.1568, 0.3988, 0.9462], ["O", 0.6456, 0.7079, 0.996], ["O", 0.9328, 0.5607, 0.5377], ["O", 0.515, 0.3548, 0.9347], ["B", 0.4009, 0.0689, 0.786], ["O", 0.2826, 0.7507, 0.0324], ["B", 0.7197, 0.0879, 0.075], ["O", 0.4036, 0.8198, 0.6873], ["B", 0.545, 0.3817, 0.6378], ["Al", 0.1837, 0.6485, 0.0755], ["B", 0.0055, 0.9171, 0.6084], ["Al", 0.3733, 0.0957, 0.5431], ["B", 0.833, 0.5711, 0.5957], ["B", 0.4221, 0.2977, 0.4706], ["B", 0.606, 0.0759, 0.8799], ["B", 0.6852, 0.3634, 0.3311], ["O", 0.2374, 0.2779, 0.9855], ["B", 0.428, 0.6649, 0.4949], ["B", 0.2989, 0.4691, 0.1378], ["O", 0.0179, 0.8702, 0.4987], ["Al", 0.5775, 0.5284, 0.4856], ["O", 0.8112, 0.1531, 0.0553], ["O", 0.6546, 0.2558, 0.3723], ["B", 0.3347, 0.2682, 0.0406], ["O", 0.5204, 0.3318, 0.7379], ["O", 0.4696, 0.7997, 0.9574], ["B", 0.2696, 0.8665, 0.2893], ["O", 0.819, 0.9327, 0.8158], ["B", 0.5585, 0.7242, 0.9227], ["B", 0.8971, 0.2633, 0.5183], ["O", 0.3954, 0.9502, 0.5276], ["O", 0.5496, 0.5014, 0.0731], ["O", 0.6277, 0.0868, 0.9956], ["O", 0.9972, 0.2144, 0.4991], ["B", 0.9548, 0.7949, 0.4387], ["B", 0.4898, 0.4177, 0.0317], ["O", 0.2384, 0.4096, 0.2347], ["O", 0.4975, 0.381, 0.5315], ["O", 0.2933, 0.0413, 0.8237], ["O", 0.4536, 0.6018, 0.3984], ["O", 0.0008, 0.7267, 0.3544], ["O", 0.1716, 0.243, 0.6566], ["O", 0.8385, 0.7871, 0.4533], ["B", 0.0968, 0.7363, 0.2907], ["B", 0.9436, 0.3574, 0.0475], ["O", 0.6568, 0.0918, 0.4939], ["O", 0.705, 0.0263, 0.1702], ["O", 0.4242, 0.1073, 0.6849], ["O", 0.1895, 0.4623, 0.8213], ["O", 0.3399, 0.9451, 0.998], ["O", 0.9421, 0.7834, 0.8757], ["B", 0.6212, 0.7677, 0.2957], ["O", 0.2219, 0.0878, 0.4788], ["B", 0.5715, 0.376, 0.8363], ["B", 0.7519, 0.7135, 0.46], ["B", 0.2603, 0.308, 0.6261], ["O", 0.3362, 0.5838, 0.7564], ["B", 0.7638, 0.0068, 0.746], ["O", 0.7508, 0.3599, 0.234], ["O", 0.9539, 0.847, 0.6873], ["Al", 0.1034, 0.141, 0.5703], ["O", 0.146, 0.9649, 0.9351], ["O", 0.655, 0.7151, 0.3954], ["O", 0.9681, 0.2626, 0.1159], ["O", 0.1343, 0.6375, 0.2321], ["O", 0.3543, 0.7939, 0.2686], ["O", 0.5101, 0.9686, 0.1508], ["O", 0.9409, 0.0838, 0.2003], ["B", 0.7094, 0.4773, 0.7258], ["O", 0.8105, 0.5269, 0.7023], ["B", 0.2025, 0.0437, 0.3707], ["B", 0.297, 0.4089, 0.3456], ["B", 0.3857, 0.8487, 0.5766], ["B", 0.9058, 0.1671, 0.1268], ["O", 0.7535, 0.5592, 0.179], ["O", 0.0502, 0.0183, 0.6341], ["O", 0.3844, 0.3813, 0.0836], ["Al", 0.1337, 0.5053, 0.3138], ["B", 0.2721, 0.488, 0.7476], ["O", 0.0066, 0.8736, 0.0468], ["Al", 0.6392, 0.6144, 0.1079], ["O", 0.0583, 0.6826, 0.0063], ["O", 0.6544, 0.4614, 0.3813], ["Al", 0.4193, 0.6635, 0.2614], ["O", 0.6735, 0.4342, 0.8279], ["O", 0.7427, 0.6276, 0.5414], ["O", 0.3872, 0.3408, 0.3631], ["Al", 0.4409, 0.6792, 0.7223], ["B", 0.0886, 0.9537, 0.0379], ["O", 0.2971, 0.4123, 0.6591], ["B", 0.3645, 0.82, 0.9979], ["O", 0.4831, 0.1825, 0.4558], ["O", 0.6409, 0.8781, 0.28], ["B", 0.7501, 0.1066, 0.5626], ["O", 0.8534, 0.4257, 0.0727], ["O", 0.2115, 0.4998, 0.0542], ["B", 0.0026, 0.7768, 0.9749], ["O", 0.1546, 0.8347, 0.2828], ["B", 0.6131, 0.957, 0.1968], ["O", 0.2406, 0.4798, 0.4164], ["O", 0.6355, 0.4593, 0.6321], ["O", 0.6778, 0.0755, 0.7925], ["B", 0.6016, 0.1787, 0.4375], ["O", 0.101, 0.0736, 0.3219], ["O", 0.563, 0.6976, 0.2183], ["B", 0.7866, 0.4496, 0.1651], ["Al", 0.457, 0.0466, 0.0371], ["O", 0.0131, 0.3843, 0.9626], ["O", 0.4973, 0.6258, 0.5833], ["O", 0.3972, 0.1768, 0.0652], ["B", 0.0541, 0.0594, 0.2166], ["O", 0.3332, 0.2564, 0.5437], ["O", 0.5528, 0.6762, 0.8187], ["O", 0.4877, 0.0616, 0.8742], ["O", 0.8749, 0.3766, 0.4957], ["O", 0.0044, 0.4698, 0.3682], ["B", 0.908, 0.8569, 0.7935]]}, "structure_after_r2scan": {"lattice_angstrom": [[11.492, 0.414, -0.105], [0.414, 11.44, -0.169], [-0.105, -0.169, 11.747]], "sites_fractional": [["O", 0.1142, 0.0104, 0.1247], ["O", 0.2816, 0.9729, 0.3177], ["O", 0.3818, 0.5442, 0.1794], ["O", 0.8003, 0.0444, 0.6314], ["B", 0.9237, 0.5, 0.4979], ["O", 0.7797, 0.2408, 0.5677], ["B", 0.2488, 0.9684, 0.9103], ["O", 0.3511, 0.7754, 0.4959], ["Al", 0.1746, 0.4125, 0.936], ["O", 0.6383, 0.6599, 0.0008], ["O", 0.9153, 0.601, 0.5678], ["O", 0.5413, 0.3275, 0.9268], ["B", 0.3805, 0.0606, 0.7794], ["O", 0.2405, 0.7614, 0.0569], ["B", 0.7165, 0.0615, 0.0574], ["O", 0.4024, 0.8423, 0.6828], ["B", 0.5569, 0.3866, 0.6346], ["Al", 0.1607, 0.6412, 0.0825], ["B", 0.0178, 0.938, 0.6091], ["Al", 0.3727, 0.1099, 0.5385], ["B", 0.82, 0.6254, 0.6338], ["B", 0.419, 0.3089, 0.4645], ["B", 0.5949, 0.061, 0.8623], ["B", 0.7002, 0.3614, 0.3397], ["O", 0.2557, 0.279, 0.957], ["B", 0.4188, 0.6765, 0.4946], ["B", 0.3177, 0.4603, 0.1306], ["O", 0.017, 0.8938, 0.4968], ["Al", 0.5647, 0.5253, 0.4849], ["O", 0.7906, 0.1449, 0.0436], ["O", 0.6458, 0.2588, 0.3545], ["B", 0.3485, 0.2553, 0.0226], ["O", 0.5358, 0.3291, 0.7285], ["O", 0.4392, 0.7259, 0.0023], ["B", 0.2747, 0.8558, 0.2913], ["O", 0.8232, 0.9467, 0.8087], ["B", 0.5402, 0.6884, 0.9403], ["B", 0.8833, 0.2866, 0.5344], ["O", 0.418, 0.9634, 0.5191], ["O", 0.5898, 0.4446, 0.0925], ["O", 0.6241, 0.0537, 0.9769], ["O", 0.9734, 0.2173, 0.4984], ["B", 0.9479, 0.8194, 0.4411], ["B", 0.5188, 0.3814, 0.0332], ["O", 0.2473, 0.3979, 0.2065], ["O", 0.5013, 0.3877, 0.5299], ["O", 0.2766, 0.0318, 0.8219], ["O", 0.4458, 0.6037, 0.4012], ["O", 0.9898, 0.7427, 0.3563], ["O", 0.1596, 0.2762, 0.6391], ["O", 0.8302, 0.8223, 0.4599], ["B", 0.0912, 0.7297, 0.2988], ["B", 0.9926, 0.3559, 0.0785], ["O", 0.6699, 0.0968, 0.4804], ["O", 0.718, 0.9909, 0.1461], ["O", 0.3927, 0.1169, 0.6866], ["O", 0.18, 0.48, 0.8109], ["O", 0.3417, 0.9157, 0.9799], ["O", 0.9419, 0.7797, 0.8608], ["B", 0.6395, 0.7455, 0.302], ["O", 0.2205, 0.0999, 0.4721], ["B", 0.5881, 0.3651, 0.8308], ["B", 0.7469, 0.7541, 0.4895], ["B", 0.2477, 0.3371, 0.6087], ["O", 0.3073, 0.6186, 0.7465], ["B", 0.7657, 0.0227, 0.7373], ["O", 0.7968, 0.352, 0.2701], ["O", 0.9776, 0.8652, 0.6888], ["Al", 0.0992, 0.1603, 0.5645], ["O", 0.1377, 0.9512, 0.9319], ["O", 0.6604, 0.7177, 0.4148], ["O", 0.9545, 0.2475, 0.064], ["O", 0.1147, 0.6232, 0.2347], ["O", 0.3689, 0.7889, 0.2601], ["O", 0.5237, 0.9303, 0.1278], ["O", 0.9327, 0.0944, 0.1907], ["B", 0.7068, 0.494, 0.7338], ["O", 0.7941, 0.5638, 0.7282], ["B", 0.1985, 0.0474, 0.3667], ["B", 0.2752, 0.3897, 0.3226], ["B", 0.3909, 0.8678, 0.5709], ["B", 0.8919, 0.1632, 0.105], ["O", 0.7976, 0.5335, 0.1706], ["O", 0.0657, 0.0376, 0.6368], ["O", 0.4061, 0.3592, 0.0711], ["Al", 0.073, 0.4815, 0.2967], ["B", 0.2521, 0.518, 0.7339], ["O", 0.9941, 0.8703, 0.0389], ["Al", 0.6595, 0.5725, 0.1164], ["O", 0.033, 0.6668, 0.0065], ["O", 0.6648, 0.4647, 0.3895], ["Al", 0.4346, 0.6515, 0.2572], ["O", 0.6785, 0.4364, 0.829], ["O", 0.7388, 0.7108, 0.5977], ["O", 0.3855, 0.357, 0.3601], ["Al", 0.4261, 0.6953, 0.7217], ["B", 0.0819, 0.9415, 0.0338], ["O", 0.2768, 0.4478, 0.6362], ["B", 0.34, 0.7926, 0.0161], ["O", 0.4846, 0.1888, 0.4508], ["O", 0.664, 0.8491, 0.2637], ["B", 0.7525, 0.1268, 0.558], ["O", 0.974, 0.4126, 0.1907], ["O", 0.2398, 0.5084, 0.0409], ["B", 0.9889, 0.769, 0.9674], ["O", 0.1634, 0.8165, 0.2976], ["B", 0.6298, 0.9214, 0.1757], ["O", 0.1816, 0.4179, 0.3878], ["O", 0.6396, 0.4703, 0.6336], ["O", 0.6612, 0.0796, 0.774], ["B", 0.6029, 0.1827, 0.4251], ["O", 0.0937, 0.0812, 0.3165], ["O", 0.5879, 0.6616, 0.2328], ["B", 0.849, 0.439, 0.2173], ["Al", 0.4602, 0.015, 0.0206], ["O", 0.0403, 0.4093, 0.997], ["O", 0.4867, 0.6345, 0.5853], ["O", 0.398, 0.1515, 0.0535], ["B", 0.0478, 0.0601, 0.2111], ["O", 0.3313, 0.2742, 0.5379], ["O", 0.533, 0.6781, 0.8258], ["O", 0.4781, 0.0374, 0.858], ["O", 0.8779, 0.4057, 0.5443], ["O", 0.9601, 0.5051, 0.3911], ["B", 0.9179, 0.8669, 0.7863]]}, "run_times": ["r²SCAN and HSE06 on the channel in our DFT code, 2 runs (3 to 12 atoms): 22 to 28 s each on 16 vCPUs (AMD EPYC, Intel Xeon).", "melt, quench and vibrations of the glass with PET-MAD, 6 runs (125 atoms): 2,141 to 2,921 s each on 4 vCPUs (AMD EPYC).", "r²SCAN relaxation of the glass in our DFT code, 6 runs (125 atoms): 354 to 1,582 s each on 16 vCPUs (AMD EPYC, Intel Xeon).", "levels of the glass in our DFT code, once with HSE06 and twice with dielectric-dependent PBE0, 6 runs (125 atoms): 179 to 398 s each on 16 vCPUs (AMD EPYC, Intel Xeon).", "melt and quench of the film with PET-MAD, 16 runs (152 atoms): 2,791 to 3,656 s each on 4 vCPUs (AMD EPYC).", "relaxation of the sheet on the film with PET-MAD and D3, 16 runs (188 atoms): 478 to 703 s each on 4 vCPUs (AMD EPYC).", "r²SCAN+rVV10 relaxation of the stack in our DFT code, 16 runs (188 atoms): 52 to 246 s each on 16 vCPUs (AMD EPYC, Intel Xeon)."]}